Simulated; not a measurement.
{"title": "Selective deposition: HfCp(NMe₂)₃ [(cyclopentadienyl)tris(dimethylamido)hafnium] on a layer of the inhibitor triazole [1,2,4-triazole] on bare Ru(0001)", "layer": {"each_molecule_binds_by": "triazole → C₂H₃N₃*", "molecules_in_the_full_cell": 6, "molecules_per_nm2": 3.8, "note": "The layer is taken as given here, whether or not it would form and last at a process's temperature."}, "notation": "A star marks what is bound to the surface, and an inhibitor's group is written as its formula in square brackets.", "series": [{"series": "Selective deposition: HfCp(NMe₂)₃ [(cyclopentadienyl)tris(dimethylamido)hafnium] on a layer of triazole [1,2,4-triazole] on each surface", "what_changes": "the surface"}, {"series": "Selective deposition: each precursor on a layer of triazole [1,2,4-triazole] on bare Ru(0001)", "what_changes": "the precursor"}, {"series": "Selective deposition: HfCp(NMe₂)₃ [(cyclopentadienyl)tris(dimethylamido)hafnium] on a layer of each inhibitor on bare Ru(0001)", "what_changes": "the inhibitor"}], "method": {"slab": "The slab was cut from the bulk crystal, with 4 atomic layers. The lowest 2 are held at the bulk's places. Its pattern was then repeated in a wider cell. Learned potentials proposed the layer's packing. For this record DFT relaxed all but the 50 held atoms of the slab's 148 (Ru₁₀₀C₁₂H₁₈N₁₈), in a periodic cell of 13.49 by 13.49 Å at 120° (1.57 nm²) that is 30 Å high. Those atoms and that height are the full layer's.", "dft": "Plane-wave PAW DFT, with a cutoff of 510 eV (around which the plane waves fade out), a 2×2 mesh of k-points shifted from Γ by 0.5 and 0.5 of a step, Gaussian smearing of 0.2 eV and a dipole correction. Each gas is one molecule in a box, at the same cutoff. Structures were converged on r²SCAN+rVV10's own forces, to 0.05 eV/Å, or at worst 0.1, unless a doubt says otherwise, by our optimiser, in which a learned potential only chooses the next point. Each energy is then a single point with a search for lower electronic states, magnetic ones included. The values in optB88-vdW and rev-vdW-DF2 are such single points on r²SCAN+rVV10's structures, and not those methods' own minima or saddles.", "search": "The structures were proposed by the potential PET-MAD (PET-MAD-S 1.6, learned from r²SCAN without spin), with D3(BJ) added. For binding, the whole precursor was dropped on the layer from up to 30 starts, and the lowest were briefly annealed with the layer. A reaction's own start counts as bound too, unless the potential's way in to it has a hump that would hinder it. A lower start behind such a hump is noted, or listed as a reaction if it binds by over 1.8 eV. Each search's energies count from the lowest, in DFT, of a few forms of the layer alone, among them any lower one that it had itself made. These reactions were searched, unless a note says otherwise: the sort that is fastest on the clean face and up to two others, at the roomiest places that the layer leaves, and the likeliest of a few sorts of attack on the inhibitor. For each, the precursor was lowered into the layer from up to 30 starts, held with its bonds half made, and annealed. The lowest structures were climbed to saddles, or scanned along those bonds. Where the top was low, the precursor was also drawn back out by stages, to look for a higher point on its way in. DFT then converged the best path's top and its products, but didn't follow the path between them. A saddle has a negative curvature in DFT along the reacting bonds, and may have soft unstable motions besides. Where none was reached, the top is a structure that springs held, without the springs' energy, which can lie above or below the true saddle. Where the way in has a top too, the values are for the one whose free energy at 500 K is estimated to be higher, and each rate takes whichever is higher by its own method and temperature. Where DFT's top came out low enough for the way in to matter, that way was searched again, and its hump is given if DFT has it over 0.1 eV above the top. A second learned potential also annealed some of the best structures, and its structure is used where DFT found that clearly lower. Where that had lowered a saddle much, its products were also relaxed from there, and are given if they're clearly lower. A lower pose or path, or another reaction altogether, may exist.", "states": "All of these are r²SCAN+rVV10's, unless a key names another method. An atom's number is its place in the cell, and a bonded neighbour is any atom within about 1.3 times the sum of the covalent radii, which at a saddle can be a mere contact. Energies count from the surface before the step, with any arriving gas far away. The dipole is the whole cell's, and is positive where its positive end is on top. The room above a site is the mean distance to the inhibitors' nearest heavy atom from points 1.5, 3 and 4.5 Å above it, each counted up to 6 Å. Positions are those of the precursor and the atoms that hold it, with the vacuum along +z.", "rates": "Rates are by transition-state theory, from each named method's energies on r²SCAN+rVV10's structures, with a value for each temperature. The spread is the range of the methods' logarithms. rev-vdW-DF2 and optB88-vdW are close kin, so their agreement shows little. Gases are ideal, with their translation, rigid rotation, symmetry number and spin. Estimated vibrations come from a rule of ours, which turns a gas's rigid motions into soft vibrations and is fitted to calculated ones, so their prefactors are only typical ones. On 919 calculated states, most of them outside that fit, it misses the free energy's thermal part by 12% on average (about 13-fold in a rate at 280 °C), and by far more with bulky ligands, so it's shifted to match a like calculated state where there is one. For a bulky precursor that is bonded or reacting on an insulator's layer, that shift instead comes from fits of ours to how tightly its structure is held, made on about 4,000 calculated states. With each face left out in turn, they miss those states' thermal part by 5% on average (about threefold in a rate at 250 °C). They're less sure in the most crowded states, and at a top that is no saddle. On a conductor's layer the same fits are used, and are less sure, since they were made on insulators. They're corrected there by half of their mean miss on the clean face, for that precursor or else for others. Every site is taken to cover 0.2 nm², to match the calculated one, to ignore its neighbours and to trap each molecule that strikes it while it's empty. Desorption follows from that by detailed balance. “At once” marks a constant over kT/h, about 10¹³ s⁻¹, where this theory fails and no spread is given. A reaction's rate is how fast an unreacted site is converted for good, if that were its only reaction. A product can fall back until its by-product leaves, or until a further step uses it up, which is assumed to take a second. Only the time that a site spends unreacted is counted, so a rate can exceed that step's. An H atom that splits off an arriving molecule on a metal is assumed not to return. The rate includes the wait for a molecule, so it can't exceed the collisions, and methods that all reach that limit may still differ on the barrier. Tunnelling, other conformers and a weakly bound molecule's free gliding are left out, so the spread isn't the whole error. These are single steps on an ideal face, and not rates of growth."}, "known_errors": ["This method's transition states missed our check against measurements: r²SCAN+rVV10 put 18 of 19, mostly of small molecules on silicon and metals, lower against the gas than experiments do, and was off by 0.38 eV on average (76% of their mean size, or 3.7 decades in a rate at 250 °C), and rev-vdW-DF2 by 0.30 eV (59%). A second check judged r²SCAN+rVV10's mean errors by pass marks that we fixed beforehand. Its measurements are mostly of small molecules, and its desorptions mostly of weakly bound ones, near 200 K. The 55 free-energy barriers to desorption from metals were 22% off, mostly too high, which passes, but is no better than guessing one value for all (rev-vdW-DF2 was 30% off, mostly too low, and misses). Without Au and Ag r²SCAN+rVV10's error is 32%, which would miss. The 31 on bare oxides and graphite were 18% off, which passes (rev-vdW-DF2 was 29% off, and misses). The 20 prefactors of desorption were 1.5 decades off, mostly too high, which only just passes, but is no better than guessing one value for all. The 16 free-energy barriers to a first reaction on metals were 26% off, mostly too low, which misses (rev-vdW-DF2 was 26% off, mostly too low, and misses). The 14 free-energy barriers to a layer's decomposition on metals were 51% off, mostly too high, which misses, and is no better than guessing one value for all (rev-vdW-DF2 was 50% off, and misses). The worst was four times too high, in a perfect layer that left its fragments no free site, and 3 more layers gave no value. The 10 chances that a precursor reacts at a collision were 4.2 decades off, too high in 8, which misses, and is no better than guessing one value for all (rev-vdW-DF2 was 4.0 decades off, too high in 8, and misses). About half of those references are our estimates from the dose that saturates a face, whereas the calculation is for its best site. The 12 chances that H₂ or CH₄ reacts at a collision with a metal were 1.6 decades off, too high in 12, which passes (rev-vdW-DF2 was 1.0 decades off, too high in 10, and passes). The 43 full layers' densities were 27% off, which misses. On metals the outcome was right for 42 of 43 molecules that react on heating, and 18 of 27 that leave whole, which misses. Another 5 of its slowest cases hadn't ended. No rate was checked for a precursor of Mo, Ru or Hf, on a native oxide, or for any precursor on a layer.", "The layer is one packing in a small periodic cell, on an ideal slab, and a missing molecule repeats in every cell. A real layer has a range of gaps, and boundaries and dirt, and can spread aside to make room. A co-reactant can also change it, as by hydrolysing a silane's remaining ligands. So these numbers don't say whether a real film grows. No barrier in a layer has been checked against a measurement.", "Forty cases on layers were searched again, from another seed and with twice the effort. In r²SCAN+rVV10, 76 bound states moved by 0.06 eV on average (5% of the binding), and three were lower by 0.2 to 0.9 eV. 126 reactions' tops moved by 0.15 eV (13% of their mean distance from the gas's level): 12 were lower by 0.2 to 1.3 eV, and 14 higher by 0.2 to 1.0. So the fastest rate at 250 °C moved over a hundredfold on 17 of 75 faces. Both searches share their potentials and their rules for sites, and can miss the same path.", "Outside the rates, energies are electronic ones, extrapolated to no smearing, with no zero-point, thermal or entropy terms and no spin–orbit coupling. They hold for this slab and coverage, and the slab's size wasn't varied for this case.", "These are calculated steps on ideal slabs, and no forecast of whether or where a film grows, even where the methods agree. A rule that we built on such steps called 22 of 50 published cases of selective deposition rightly (44%), where always saying “no selectivity” gets 25."], "on_the_full_layer": {"the_layer_alone": {"room_above_the_roomiest_site_Å": 2.5, "work_function_eV": 3.03, "dipole_e_Å": 1.81}, "binding": {"value": {"quantity": "adsorption energy of the whole precursor, which is negative where it binds", "eV": {"r²SCAN+rVV10": -0.98, "optB88-vdW": -1.09, "rev-vdW-DF2": -0.76}, "agreement": "The slab's 3 methods with dispersion agree on the sign, and span 0.33 eV, or 34% of r²SCAN+rVV10's value."}, "held_by": "no bond or hydrogen bond, going by distances", "shortest_distances_Å": {"its C to an inhibitor's H": 2.35}, "height_of_its_Hf_above_the_undisturbed_layer's_highest_heavy_atom_Å": 3.6, "bader_charge_of_the_bound_molecule_e": 0.0}, "reactions": [{"sort": "scission of one of its C–H bonds", "equation": "HfCp(NMe₂)₃ → C₁₁H₂₂HfN₃* + H*, by C–H scission", "outcome": "DFT converged a saddle, which in the learned potential leads from the whole precursor to the products. On the way in between the inhibitors, the potential found no hump that lay above both its own top of the reaction and a level 1.1 eV under the gas.", "values": [{"quantity": "energy of the saddle, from the layer and the gas apart", "eV": {"r²SCAN+rVV10": 0.12, "optB88-vdW": 0.21, "rev-vdW-DF2": 0.45}, "agreement": "The slab's 3 methods with dispersion agree on the sign, and span 0.33 eV, or 275% of r²SCAN+rVV10's value."}, {"quantity": "barrier, from the bound precursor to the saddle", "eV": {"r²SCAN+rVV10": 1.1, "optB88-vdW": 1.3, "rev-vdW-DF2": 1.22}, "agreement": "The slab's 3 methods with dispersion span 0.20 eV, or 18% of r²SCAN+rVV10's value."}, {"quantity": "that top less the same reaction's on the clean face, each from its own reactants apart, in its own cell and at its own best site, which needn't be the same one", "eV": {"r²SCAN+rVV10": 3.18, "optB88-vdW": 2.39, "rev-vdW-DF2": 2.79}, "agreement": "The slab's 3 methods with dispersion agree on the sign, and span 0.79 eV, or 25% of r²SCAN+rVV10's value."}, {"quantity": "reaction energy with all the products on the surface, from the layer and the gas apart", "eV": {"r²SCAN+rVV10": -0.1, "optB88-vdW": 0.09, "rev-vdW-DF2": 0.27}, "agreement": "The slab's 3 methods with dispersion disagree on the sign, and span 0.37 eV, or 370% of r²SCAN+rVV10's value."}], "states": [{"state": "the reaction's top", "energy_eV": 0.12, "lengths_Å": {"C169–H174": 1.83, "H174–Ru99": 1.72, "C169–Ru99": 2.62}, "height_of_its_Hf_above_the_undisturbed_layer's_highest_heavy_atom_Å": 2.9, "bonded_neighbours_Å": {"Ru99": "H174 1.72, 9 Ru at 2.61 to 2.77", "C169": "H173 1.09, H172 1.09, N170 1.37", "H174": "Ru99 1.72, Ru98 2.00"}, "bader_charges_e": {"Ru99": 0.09, "C169": 0.33, "H174": -0.16}, "work_function_eV": 2.71, "dipole_e_Å": 2.09}, {"state": "the products on the surface", "energy_eV": -0.1, "lengths_Å": {"C169–H174": 2.32, "H174–Ru99": 1.8, "C169–Ru99": 2.39}, "height_of_its_Hf_above_the_undisturbed_layer's_highest_heavy_atom_Å": 2.8, "bonded_neighbours_Å": {"Ru99": "H174 1.80, C169 2.39, 9 Ru at 2.65 to 2.82", "C169": "H172 1.09, H173 1.09, N170 1.40, Ru99 2.39", "H174": "Ru99 1.80, Ru98 1.83, Ru78 1.85"}, "bader_charges_e": {"Ru99": 0.15, "C169": 0.22, "H174": -0.23}, "work_function_eV": 2.84, "dipole_e_Å": 1.98}], "positions_Å": {"the reaction's top": "Ru98 1.34 10.13 12.30; Ru99 -1.32 10.13 12.38; Hf149 -1.47 9.47 17.94; C150 -0.98 11.65 19.12; C151 -1.76 12.01 18.00; C152 -3.05 11.46 18.17; C153 -3.07 10.77 19.41; C154 -1.80 10.90 20.00; H155 0.06 11.91 19.29; H156 -1.41 12.57 17.14; H157 -3.86 11.54 17.46; H158 -3.92 10.24 19.82; H159 -1.49 10.48 20.95; C160 1.32 8.00 18.69; N161 -0.09 8.29 18.87; C162 -0.57 7.70 20.11; H163 1.92 8.40 19.53; H164 1.50 6.92 18.66; H165 1.70 8.43 17.77; H166 -1.64 7.88 20.25; H167 -0.42 6.61 20.12; H168 -0.04 8.11 20.99; C169 -1.37 10.48 14.98; N170 -0.73 9.93 16.06; C171 0.60 10.45 16.28; H172 -2.39 10.13 14.83; H173 -1.14 11.53 14.80; H174 -0.15 10.18 13.64; H175 0.67 11.52 16.02; H176 0.91 10.33 17.33; H177 1.32 9.89 15.66; C178 -4.43 8.39 17.55; N179 -3.02 8.13 17.75; C180 -2.80 6.70 17.84; H181 -4.77 8.05 16.56; H182 -5.03 7.86 18.31; H183 -4.65 9.45 17.62; H184 -3.41 6.26 18.65; H185 -1.75 6.46 18.03; H186 -3.10 6.19 16.91"}}, {"sort": "scission of its Hf–NMe₂ bond", "equation": "HfCp(NMe₂)₃ → Hf(C₅H₅)(NMe₂)₂* + NMe₂*"}, {"sort": "an attack at the inhibitor's own N–H", "equation": "[C₂H₂N₃]H* + HfCp(NMe₂)₃ → [C₂H₂N₃]Hf(C₅H₅)(NMe₂)₂* + HNMe₂", "outcome": "DFT converged a saddle, which in the learned potential leads from the whole precursor to the products. On the way in between the inhibitors, the potential found no hump that lay above both its own top of the reaction and a level 1.1 eV under the gas.", "values": [{"quantity": "energy of the saddle, from the layer and the gas apart", "eV": {"r²SCAN+rVV10": 0.81, "optB88-vdW": 0.67, "rev-vdW-DF2": 0.96}, "agreement": "The slab's 3 methods with dispersion agree on the sign, and span 0.29 eV, or 36% of r²SCAN+rVV10's value."}, {"quantity": "barrier, from the bound precursor to the saddle", "eV": {"r²SCAN+rVV10": 1.79, "optB88-vdW": 1.76, "rev-vdW-DF2": 1.72}, "agreement": "The slab's 3 methods with dispersion span 0.07 eV, or 4% of r²SCAN+rVV10's value."}, {"quantity": "reaction energy with all the products on the surface, from the layer and the gas apart", "eV": {"r²SCAN+rVV10": 0.06, "optB88-vdW": -0.09, "rev-vdW-DF2": 0.25}, "agreement": "The slab's 3 methods with dispersion disagree on the sign, and span 0.34 eV, about a value near zero."}, {"quantity": "reaction energy with its last product in the gas, from the layer and the gas apart", "eV": {"r²SCAN+rVV10": 0.55, "optB88-vdW": 0.42, "rev-vdW-DF2": 0.64}, "agreement": "The slab's 3 methods with dispersion agree on the sign, and span 0.22 eV, or 40% of r²SCAN+rVV10's value."}], "states": [{"state": "the reaction's top", "energy_eV": 0.81, "lengths_Å": {"H108–N161": 1.42, "Hf149–N104": 2.17, "N104–H108": 1.19, "Hf149–N161": 2.42}, "height_of_its_Hf_above_the_undisturbed_layer's_highest_heavy_atom_Å": 3.2, "bonded_neighbours_Å": {"N104": "H108 1.19, C103 1.29, Hf149 2.17", "H108": "N104 1.19", "Hf149": "N170 2.04, N179 2.12, N104 2.17, N161 2.42, C152 2.52, C153 2.52, C151 2.53, C154 2.54, C150 2.55", "N161": "C162 1.45, C160 1.45, Hf149 2.42"}, "bader_charges_e": {"N104": -1.49, "H108": 0.48, "Hf149": 2.42, "N161": -1.19}, "work_function_eV": 3.65, "dipole_e_Å": 1.27}, {"state": "the products on the surface", "energy_eV": 0.06, "lengths_Å": {"H108–N161": 1.02, "Hf149–N104": 2.05, "N104–H108": 2.33, "Hf149–N161": 2.63}, "height_of_its_Hf_above_the_undisturbed_layer's_highest_heavy_atom_Å": 3.1, "bonded_neighbours_Å": {"N104": "C103 1.27, Hf149 2.05", "H108": "N161 1.02", "Hf149": "N104 2.05, N170 2.06, N179 2.09, N161 2.63, C152 2.50, C153 2.54, C151 2.55, C154 2.59, C150 2.60", "N161": "H108 1.02, C162 1.46, C160 1.46, Hf149 2.63"}, "bader_charges_e": {"N104": -1.51, "H108": 0.38, "Hf149": 2.41, "N161": -1.08}, "work_function_eV": 3.29, "dipole_e_Å": 1.59}, {"state": "the surface without what leaves", "energy_eV": 0.55, "lengths_Å": {"Hf149–N104": 1.98}, "height_of_its_Hf_above_the_undisturbed_layer's_highest_heavy_atom_Å": 2.9, "bonded_neighbours_Å": {"N104": "C103 1.27, Hf149 1.98", "Hf149": "N104 1.98, N170 2.05, N179 2.06, C153 2.49, C152 2.53, C154 2.53, C151 2.57, C150 2.58, C180 2.86"}, "bader_charges_e": {"N104": -1.53, "Hf149": 2.38}, "work_function_eV": 3.62, "dipole_e_Å": 1.3}]}], "rates": {"celsius": [150, 250, 350], "gas_pressure_Pa": 10, "log10_collisions_with_a_site_per_second": [4.1, 4.1, 4.0], "the_whole_molecule": {"vibrations": "estimated", "entropy_of_adsorption_J_per_mol_K_at_250_C_and_1_bar": -215, "desorption": {"log10_prefactor_per_second_at_250_C": 19.1, "arrhenius_activation_energy_eV_at_250_C": {"r²SCAN+rVV10": 0.87, "rev-vdW-DF2": 0.65, "optB88-vdW": 0.98}, "log10_rate_constant_per_second": {"r²SCAN+rVV10": [8.8, 10.8, 12.1], "rev-vdW-DF2": [11.4, 12.9, "at once"], "optB88-vdW": [7.4, 9.7, 11.2], "spread": [4.0, 3.2, null]}}, "log10_share_of_sites_taken_if_it_did_not_react": {"r²SCAN+rVV10": [-4.6, -6.7, -8.0], "rev-vdW-DF2": [-7.2, -8.8, -9.8], "optB88-vdW": [-3.3, -5.6, -7.2], "spread": [3.9, 3.2, 2.6]}}, "reactions": [{"equation": "HfCp(NMe₂)₃ → C₁₁H₂₂HfN₃* + H*, by C–H scission", "note": "By r²SCAN+rVV10 at 150 °C its H could return within a second, so its rate holds only if that H is carried off.", "vibrations": "estimated", "over_its_transition_state_from_the_bound_molecule": {"log10_prefactor_per_second_at_250_C": 11.0, "arrhenius_activation_energy_eV_at_250_C": {"r²SCAN+rVV10": 0.91, "rev-vdW-DF2": 1.02, "optB88-vdW": 1.11}, "log10_rate_constant_per_second": {"r²SCAN+rVV10": [0.2, 2.3, 3.7], "rev-vdW-DF2": [-1.1, 1.2, 2.8], "optB88-vdW": [-2.2, 0.4, 2.1], "spread": [2.4, 1.9, 1.6]}}, "log10_reverse_rate_constant_per_second": {"r²SCAN+rVV10": [9.9, 10.5, 10.9], "rev-vdW-DF2": [10.4, 10.9, 11.2], "optB88-vdW": [11.0, 11.4, 11.7], "spread": [1.1, 0.9, 0.8]}, "log10_chance_that_a_colliding_molecule_reacts_before_it_leaves": {"r²SCAN+rVV10": [-8.5, -8.5, -8.4], "rev-vdW-DF2": [-12.5, -11.6, -11.1], "optB88-vdW": [-9.6, -9.4, -9.1], "spread": [4.0, 3.1, 2.7]}, "log10_rate_per_site_per_second_if_it_were_the_only_reaction": {"r²SCAN+rVV10": [-4.4, -4.4, -4.3], "rev-vdW-DF2": [-8.3, -7.6, -7.0], "optB88-vdW": [-5.5, -5.3, -5.1], "spread": [3.9, 3.2, 2.7]}}, {"equation": "HfCp(NMe₂)₃ → Hf(C₅H₅)(NMe₂)₂* + NMe₂*"}, {"equation": "[C₂H₂N₃]H* + HfCp(NMe₂)₃ → [C₂H₂N₃]Hf(C₅H₅)(NMe₂)₂* + HNMe₂, where the inhibitor's group is in square brackets", "vibrations": "estimated", "over_its_transition_state_from_the_bound_molecule": {"log10_prefactor_per_second_at_250_C": 11.2, "log10_rate_constant_per_second": {"r²SCAN+rVV10": [-8.0, -4.3, -1.8], "rev-vdW-DF2": [-7.1, -3.6, -1.2], "optB88-vdW": [-7.6, -4.0, -1.6], "spread": [0.9, 0.7, 0.6]}}, "log10_rate_per_site_per_second_if_it_were_the_only_reaction": {"r²SCAN+rVV10": [-12.6, -11.0, -9.9], "rev-vdW-DF2": [-14.3, -12.4, -11.0], "optB88-vdW": [-10.9, -9.6, -8.7], "spread": [3.4, 2.8, 2.3]}}]}}, "on_the_layer_with_one_molecule_missing": {"the_layer_alone": {"room_above_the_roomiest_site_Å": 2.9, "work_function_eV": 3.19, "dipole_e_Å": 1.68}, "binding": {"value": {"quantity": "adsorption energy of the whole precursor, which is negative where it binds", "eV": {"r²SCAN+rVV10": -1.34, "optB88-vdW": -1.3, "rev-vdW-DF2": -1.04}, "agreement": "The slab's 3 methods with dispersion agree on the sign, and span 0.30 eV, or 22% of r²SCAN+rVV10's value."}, "held_by": "no bond or hydrogen bond, going by distances", "shortest_distances_Å": {"its H to the face's Ru": 2.94}, "height_of_its_Hf_above_the_undisturbed_layer's_highest_heavy_atom_Å": 2.9, "bader_charge_of_the_bound_molecule_e": -0.03}, "reactions": [{"sort": "scission of one of its C–H bonds", "equation": "HfCp(NMe₂)₃ → C₁₁H₂₂HfN₃* + H*, by C–H scission", "outcome": "DFT converged a saddle, which in the learned potential leads from the whole precursor to the products. On the way in between the inhibitors, the potential found no hump that lay above both its own top of the reaction and a level 1.1 eV under the gas.", "values": [{"quantity": "energy of the saddle, from the layer and the gas apart", "eV": {"r²SCAN+rVV10": -0.46, "optB88-vdW": -0.34, "rev-vdW-DF2": -0.11}, "agreement": "The slab's 3 methods with dispersion agree on the sign, and span 0.35 eV, or 76% of r²SCAN+rVV10's value."}, {"quantity": "barrier, from the bound precursor to the saddle", "eV": {"r²SCAN+rVV10": 0.88, "optB88-vdW": 0.96, "rev-vdW-DF2": 0.93}, "agreement": "The slab's 3 methods with dispersion span 0.08 eV, or 9% of r²SCAN+rVV10's value."}, {"quantity": "that top less the same reaction's on the clean face, each from its own reactants apart, in its own cell and at its own best site, which needn't be the same one", "eV": {"r²SCAN+rVV10": 2.59, "optB88-vdW": 1.84, "rev-vdW-DF2": 2.22}, "agreement": "The slab's 3 methods with dispersion agree on the sign, and span 0.75 eV, or 29% of r²SCAN+rVV10's value."}, {"quantity": "reaction energy with all the products on the surface, from the layer and the gas apart", "eV": {"r²SCAN+rVV10": -1.43, "optB88-vdW": -1.0, "rev-vdW-DF2": -0.97}, "agreement": "The slab's 3 methods with dispersion agree on the sign, and span 0.46 eV, or 32% of r²SCAN+rVV10's value."}], "states": [{"state": "the reaction's top", "energy_eV": -0.46, "lengths_Å": {"C161–H166": 1.61, "H166–Ru84": 1.73, "C161–Ru84": 2.4}, "height_of_its_Hf_above_the_undisturbed_layer's_highest_heavy_atom_Å": 2.5, "bonded_neighbours_Å": {"Ru84": "H166 1.73, C161 2.40, 9 Ru at 2.60 to 2.75", "C161": "H164 1.09, H165 1.10, N162 1.40, Ru84 2.40", "H166": "Ru84 1.73, Ru80 2.00"}, "bader_charges_e": {"Ru84": 0.09, "C161": 0.25, "H166": -0.09}, "work_function_eV": 2.93, "dipole_e_Å": 1.89}, {"state": "the products on the surface", "energy_eV": -1.43, "lengths_Å": {"C161–H166": 3.27, "H166–Ru84": 1.92, "C161–Ru84": 2.98}, "height_of_its_Hf_above_the_undisturbed_layer's_highest_heavy_atom_Å": 2.2, "bonded_neighbours_Å": {"Ru84": "H166 1.92, 9 Ru at 2.53 to 2.71", "C161": "H164 1.10, H165 1.17, N162 1.43, Ru85 2.18", "H166": "Ru80 1.87, Ru79 1.88, Ru84 1.92"}, "bader_charges_e": {"Ru84": 0.1, "C161": 0.16, "H166": -0.28}, "work_function_eV": 3.05, "dipole_e_Å": 1.8}]}, {"sort": "scission of its Hf–NMe₂ bond", "equation": "HfCp(NMe₂)₃ → Hf(C₅H₅)(NMe₂)₂* + NMe₂*", "outcome": "DFT converged a saddle. On the way in between the inhibitors, the potential found no hump that lay above both its own top of the reaction and a level 1.1 eV under the gas.", "doubts": ["Some of these results are doubtful; see the notes after them."], "values": [{"quantity": "energy of the saddle, from the layer and the gas apart", "eV": {"r²SCAN+rVV10": -0.45, "optB88-vdW": -0.02, "rev-vdW-DF2": 0.1}, "agreement": "The slab's 3 methods with dispersion disagree on the sign, and span 0.55 eV, or 122% of r²SCAN+rVV10's value."}, {"quantity": "barrier, from the bound precursor to the saddle", "eV": {"r²SCAN+rVV10": 0.89, "optB88-vdW": 1.28, "rev-vdW-DF2": 1.14}, "agreement": "The slab's 3 methods with dispersion span 0.39 eV, or 44% of r²SCAN+rVV10's value."}, {"quantity": "that top less the same reaction's on the clean face, each from its own reactants apart, in its own cell and at its own best site, which needn't be the same one", "eV": {"r²SCAN+rVV10": 2.04, "optB88-vdW": 1.68, "rev-vdW-DF2": 1.87}, "agreement": "The slab's 3 methods with dispersion agree on the sign, and span 0.36 eV, or 18% of r²SCAN+rVV10's value."}, {"quantity": "reaction energy with all the products on the surface, from the layer and the gas apart", "eV": {"r²SCAN+rVV10": -1.22, "optB88-vdW": -0.77, "rev-vdW-DF2": -0.67}, "agreement": "The slab's 3 methods with dispersion agree on the sign, and span 0.55 eV, or 45% of r²SCAN+rVV10's value."}], "states": [{"state": "the reaction's top", "energy_eV": -0.45, "lengths_Å": {"Hf141–N153": 3.57, "N153–Ru84": 2.02}, "height_of_its_Hf_above_the_undisturbed_layer's_highest_heavy_atom_Å": 1.5, "bonded_neighbours_Å": {"Ru84": "N153 2.02, 9 Ru at 2.62 to 2.75", "Hf141": "N162 2.08, N171 2.08, N120 2.25, N118 2.43, C143 2.53, C144 2.53, C142 2.58, C145 2.59, C146 2.62, C119 2.66", "N153": "C152 1.43, C154 1.45, Ru84 2.02"}, "bader_charges_e": {"Ru84": 0.25, "Hf141": 2.38, "N153": -1.05}, "work_function_eV": 3.35, "dipole_e_Å": 1.53}, {"state": "the products on the surface", "energy_eV": -1.22, "lengths_Å": {"Hf141–N153": 4.46, "N153–Ru84": 2.12}, "height_of_its_Hf_above_the_undisturbed_layer's_highest_heavy_atom_Å": 1.5, "bonded_neighbours_Å": {"Ru84": "N153 2.12, 9 Ru at 2.56 to 2.76", "Hf141": "N162 2.07, N171 2.07, N120 2.24, N118 2.42, C143 2.54, C144 2.55, C142 2.55, C145 2.57, C146 2.58, C119 2.65", "N153": "C154 1.45, C152 1.46, Ru84 2.12, Ru80 2.16"}, "bader_charges_e": {"Ru84": 0.18, "Hf141": 2.37, "N153": -1.07}, "work_function_eV": 3.29, "dipole_e_Å": 1.59}], "notes_on_the_results": {"doubts": ["Its saddle wasn't followed down to the reactants and the products."]}}, {"sort": "an attack at the inhibitor's own N–H", "equation": "[C₂H₂N₃]H* + HfCp(NMe₂)₃ → [C₂H₂N₃]Hf(C₅H₅)(NMe₂)₂* + HNMe₂"}], "rates": {"celsius": [150, 250, 350], "gas_pressure_Pa": 10, "log10_collisions_with_a_site_per_second": [4.1, 4.1, 4.0], "the_whole_molecule": {"vibrations": "estimated", "entropy_of_adsorption_J_per_mol_K_at_250_C_and_1_bar": -215, "desorption": {"log10_prefactor_per_second_at_250_C": 19.1, "arrhenius_activation_energy_eV_at_250_C": {"r²SCAN+rVV10": 1.23, "rev-vdW-DF2": 0.93, "optB88-vdW": 1.19}, "log10_rate_constant_per_second": {"r²SCAN+rVV10": [4.5, 7.3, 9.2], "rev-vdW-DF2": [8.0, 10.1, 11.6], "optB88-vdW": [5.0, 7.7, 9.5], "spread": [3.5, 2.8, 2.4]}}, "log10_share_of_sites_taken_if_it_did_not_react": {"r²SCAN+rVV10": [-0.5, -3.2, -5.1], "rev-vdW-DF2": [-3.9, -6.1, -7.5], "optB88-vdW": [-0.9, -3.6, -5.5], "spread": [3.4, 2.9, 2.4]}}, "reactions": [{"equation": "HfCp(NMe₂)₃ → C₁₁H₂₂HfN₃* + H*, by C–H scission", "note": "By r²SCAN+rVV10 at 150 °C its H could return within a second, so its rate holds only if that H is carried off.", "vibrations": "estimated", "over_its_transition_state_from_the_bound_molecule": {"log10_prefactor_per_second_at_250_C": 11.5, "log10_rate_constant_per_second": {"r²SCAN+rVV10": [3.3, 4.8, 5.9], "rev-vdW-DF2": [2.7, 4.3, 5.5], "optB88-vdW": [2.3, 4.0, 5.2], "spread": [1.0, 0.8, 0.7]}}, "log10_rate_per_site_per_second_if_it_were_the_only_reaction": {"r²SCAN+rVV10": [2.7, 1.6, 0.8], "rev-vdW-DF2": [-1.2, -1.7, -2.0], "optB88-vdW": [1.4, 0.4, -0.2], "spread": [3.9, 3.3, 2.8]}}, {"equation": "HfCp(NMe₂)₃ → Hf(C₅H₅)(NMe₂)₂* + NMe₂*", "note": "By r²SCAN+rVV10 at 150 °C its product mostly falls back, so its rate rests on the assumed further step, and would be higher if that is quicker, as when its parts move apart on the metal or one of them desorbs.", "vibrations": "estimated", "over_its_transition_state_from_the_bound_molecule": {"log10_prefactor_per_second_at_250_C": 9.4, "log10_rate_constant_per_second": {"r²SCAN+rVV10": [0.2, 1.9, 3.2], "rev-vdW-DF2": [-2.8, -0.4, 1.2], "optB88-vdW": [-4.4, -1.7, 0.1], "spread": [4.6, 3.6, 3.1]}}, "log10_rate_per_site_per_second_if_it_were_the_only_reaction": {"r²SCAN+rVV10": [-3.8, -6.6, -8.5], "rev-vdW-DF2": [-10.1, -11.8, -13.0], "optB88-vdW": [-9.0, -10.9, -12.2], "spread": [6.3, 5.2, 4.5]}}, {"equation": "[C₂H₂N₃]H* + HfCp(NMe₂)₃ → [C₂H₂N₃]Hf(C₅H₅)(NMe₂)₂* + HNMe₂, where the inhibitor's group is in square brackets", "vibrations": "estimated", "over_its_transition_state_from_the_bound_molecule": {"log10_prefactor_per_second_at_250_C": 10.0, "arrhenius_activation_energy_eV_at_250_C": {"r²SCAN+rVV10": 0.04, "rev-vdW-DF2": 0.29, "optB88-vdW": 0.51}, "log10_rate_constant_per_second": {"r²SCAN+rVV10": [9.6, 9.7, 9.7], "rev-vdW-DF2": [6.6, 7.2, 7.7], "optB88-vdW": [4.0, 5.2, 5.9], "spread": [5.6, 4.5, 3.8]}}, "log10_reverse_rate_constant_per_second": {"r²SCAN+rVV10": [7.2, 8.5, 9.4], "rev-vdW-DF2": [7.8, 9.0, 9.8], "optB88-vdW": [7.6, 8.8, 9.6], "spread": [0.6, 0.5, 0.4]}, "desorption_of_its_by_product": {"log10_prefactor_per_second_at_250_C": 18.4, "arrhenius_activation_energy_eV_at_250_C": {"r²SCAN+rVV10": 1.14, "rev-vdW-DF2": 0.83, "optB88-vdW": 0.78}, "log10_rate_constant_per_second": {"r²SCAN+rVV10": [4.8, 7.4, 9.2], "rev-vdW-DF2": [8.5, 10.4, 11.7], "optB88-vdW": [9.1, 10.9, 12.1], "spread": [4.3, 3.5, 2.9]}}, "log10_chance_that_a_colliding_molecule_reacts_before_it_leaves": {"r²SCAN+rVV10": [0.0, 0.0, -0.2], "rev-vdW-DF2": [-1.5, -2.9, -3.9], "optB88-vdW": [-1.0, -2.5, -3.6], "spread": [1.5, 2.9, 3.7]}, "log10_rate_per_site_per_second_if_it_were_the_only_reaction": {"r²SCAN+rVV10": [4.1, 4.0, 3.8], "rev-vdW-DF2": [2.6, 1.2, 0.2], "optB88-vdW": [3.1, 1.6, 0.5], "spread": [1.5, 2.8, 3.6]}}]}}, "run_times": ["annealing of the layer with the learned potential PET-MAD and D3(BJ), 2 runs (140 to 148 atoms): 296 to 471 s each on 16 vCPUs (AMD EPYC, Intel Xeon).", "search for the precursor's poses on the layer with the learned potential PET-MAD and D3(BJ), 2 runs (178 to 186 atoms): 1,267 to 1,296 s each on 16 vCPUs (AMD EPYC).", "search for the precursor's reaction in the layer with the learned potential PET-MAD and D3(BJ), 6 runs (178 to 186 atoms): 2,496 to 3,710 s each on 16 vCPUs (AMD EPYC, Intel Xeon).", "r²SCAN+rVV10 relaxation of a molecule in the DFT code, with the learned potential PET-MAD choosing the steps (38 atoms): 99 s on 16 vCPUs (AMD EPYC).", "r²SCAN+rVV10 single point of a molecule in the DFT code, with a search for lower electronic states (38 atoms): 65 s on 16 vCPUs (AMD EPYC).", "r²SCAN+rVV10 relaxation, with the learned potential PET-MAD choosing the steps, 21 runs (140 to 186 atoms): 148 to 2,477 s each on 16 vCPUs (AMD EPYC, Intel Xeon).", "anneals by molecular dynamics, and relaxations with a learned potential, and not DFT, 10 runs (178 to 186 atoms): 120 to 198 s each on one shared H100.", "r²SCAN+rVV10 single point, with a search for lower electronic states, 18 runs (140 to 186 atoms): 1,652 to 7,042 s each on 16 vCPUs (AMD EPYC, Intel Xeon).", "r²SCAN+rVV10 search for a saddle in the DFT code, with the learned potential PET-MAD choosing the steps, 10 runs (178 to 186 atoms): 652 to 2,621 s each on 16 vCPUs (AMD EPYC, Intel Xeon).", "r²SCAN+rVV10 held relaxation, with the learned potential PET-MAD choosing the steps (186 atoms): 2,083 s on 16 vCPUs (Intel Xeon).", "r²SCAN+rVV10 relaxation of a molecule in the DFT code, with the learned potential PET-MAD choosing the steps (10 atoms): 28 s on 8 vCPUs (AMD EPYC).", "r²SCAN+rVV10 single point of a molecule in the DFT code, with a search for lower electronic states (10 atoms): 24 s on 8 vCPUs (AMD EPYC).", "rev-vdW-DF2 single point, with a search for lower electronic states, 17 runs (140 to 186 atoms): 708 to 3,722 s each on 16 vCPUs (AMD EPYC, Intel Xeon).", "optB88-vdW single point, with a search for lower electronic states, 17 runs (140 to 186 atoms): 761 to 3,306 s each on 16 vCPUs (AMD EPYC, Intel Xeon).", "rev-vdW-DF2 single point of a molecule in the DFT code, with a search for lower electronic states (38 atoms): 35 s on 16 vCPUs (AMD EPYC).", "optB88-vdW single point of a molecule in the DFT code, with a search for lower electronic states (38 atoms): 25 s on 16 vCPUs (AMD EPYC).", "rev-vdW-DF2 single point of a molecule in the DFT code, with a search for lower electronic states (10 atoms): 25 s on 8 vCPUs (Intel Xeon).", "optB88-vdW single point of a molecule in the DFT code, with a search for lower electronic states (10 atoms): 25 s on 8 vCPUs (Intel Xeon).", "search for the precursor's way in between the inhibitors with the learned potential PET-MAD and D3(BJ) (178 atoms): 1,344 s on 16 vCPUs (AMD EPYC)."]}